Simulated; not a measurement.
{"formula": "WS2", "space_group": "P6_3/mmc", "property": "point defect", "of": {"defect": "interstitial W"}, "method": {"name": "DD-RSH-CAM supercell at one k-point, with the atoms held where r²SCAN+rVV10 left them after a search in PBEsol, and corrected for its size", "program": "VASP 6.6.1, with our DFT code for the band gap and the permittivities, and pydefect 0.10.1 for the correction", "known_error": "This sort of defect wasn't checked systematically, but donors' levels deeper than 0.1 eV were 0.4 eV from measured ones on average, and anion vacancies' 0.2 eV."}, "notes": ["Charges from +4 to 0 were calculated, in a supercell of 54 atoms whose images lie 9.5 Å apart. There, at one mean-value k-point, away from Γ, VASP relaxed 17 defect structures with PBEsol, and then, with r²SCAN+rVV10, the best at each charge that the defect held. A relaxation stops, often at its first step in the second functional, once it is predicted to gain under 4 meV more in the first or 8 meV in the second, and that gain is counted. One that runs out of steps may have up to 50 meV left. The size correction (after Kumagai and Oba) uses a static permittivity of 5.2 to 13.2 by axis.", "Each charge's spin was chosen in PBEsol, at a k-point that splits degenerate levels, so a higher one may be the true one. Only the nearest neighbours are listed, so longer bonds may be left out.", "The remaining notes are on the crystal's structure and ground state.", "A crystal with this formula and space group has been made, but this one began from another, predicted structure, and needn't have the same arrangement of atoms.", "The gap in r²SCAN+rVV10 is typically 20 to 30% too narrow, by our tests."], "values": {"host_band_gap_eV": 1.7, "stable_charges": [3, 2, 1, 0], "further_charges_may_be_stable": true, "transition_levels": [{"charges": "+3/+2", "above_valence_band_eV": 0.02, "below_conduction_band_eV": 1.69}, {"charges": "+2/+1", "above_valence_band_eV": 1.03, "below_conduction_band_eV": 0.67}, {"charges": "+1/0", "above_valence_band_eV": 1.29, "below_conduction_band_eV": 0.41}]}, "structure": {"cell": {"a": 3.173, "c": 12.623}, "sites": [["W", "2b", 0, 0, 0.25], ["S", "4f", "1/3", "2/3", 0.1263]], "relaxed_in": "r²SCAN+rVV10", "starting_structure": "a calculated one from the Open Quantum Materials Database"}, "ground_state": {"method": "r²SCAN+rVV10", "program": "our DFT code", "energy_above_hull_meV_per_atom": 6, "magnetic_order": "none"}, "notes_on_the_results": {"notes": ["VASP then ran DD-RSH-CAM on four of the defect's structures and on the perfect cell, with the atoms held. Those are the states that were stable in r²SCAN or might become so, and the hybrid hasn't tested any other charge. The valence-band top is the perfect cell's highest level, moved by r²SCAN's step from its k-point to the true top, and the gap of 1.7 eV is DD-RSH-CAM's by our DFT code. These values leave out spin–orbit coupling, which narrows the ground state's gap by 0.06 eV. DD-RSH-CAM's share of exact exchange falls from 100% at short range to 10% at long range, which is the inverse of the crystal's electronic permittivity, and is half way between at 0.3 Å. Where a band edge is made of d levels whose shell isn't full, DD-RSH-CAM's gap can be far too wide: by 1 to 3 eV in the monoxides from MnO to NiO (Liu et al., 2020, J. Phys.: Condens. Matter 32, 015502). In our tests it is 0.7 eV too wide in TiO₂, whose shell is empty, and in LiCoO₂, whose cobalt has no moment, it is 6.5 eV where HSE06 gives 4.2.", "As the Fermi level rises through the gap, the defect's charge goes from +3 to +2, then +1, then 0. (+3/+2) lies 0.02 eV above the valence-band top and 1.69 eV below the conduction-band bottom. (+2/+1) lies 1.03 eV above the valence-band top and 0.67 eV below the conduction-band bottom. (+1/0) lies 1.29 eV above the valence-band top and 0.41 eV below the conduction-band bottom. No negative state was found to be stable in the gap.", "Counting from the valence-band top, the study from r²SCAN+rVV10's energies, in HSE06's gap of 1.7 eV, has (+2/+1) at 0.82 eV; (+1/0) at 1.06 eV. That puts (+2/+1) 0.84 eV and (+1/0) 0.59 eV below HSE06's conduction-band bottom.", "At a charge of +3, with one unpaired electron and 73% of the atoms' spin on one W, it has 6 S at 2.41 Å. At a charge of +2, it has 6 S at 2.40 Å. At a charge of +1, with one unpaired electron and 44% of the atoms' spin on one W, it has 6 S at 2.40 Å. At a charge of 0, it has 6 S at 2.40 Å.", "Where W has a partly filled d or f shell, its levels are less sure, since its structures and spins are r²SCAN's, and a hybrid too can misplace such a shell. No run was made at a negative charge, since the search stops where PBEsol shows no level of the defect's own for more electrons, so such a state isn't ruled out. That near the valence-band top, and at so high a charge, (+3/+2) may not lie in the gap at all, given the error of the correction for the cell's size.", "The remaining notes are on the crystal's structure and ground state.", "The crystal lies 6 meV per atom above another structure of this formula, a measured one (COD 9012191) in space group P6_3/mmc too but with its atoms arranged differently."]}, "run_times": {"this_property": ["Our DFT code, r²SCAN DFPT permittivity and Born charges with their ground state (6 atoms, 243 k-points, further k-points of its own for the field's response): 26 s on 4 vCPUs (AMD EPYC).", "Our DFT code, RPA@r²SCAN dielectric matrix at one q-point with its ground state (6 atoms, 9 k-points, 988 empty bands, 150 eV screening cutoff): 8 s on 16 vCPUs (AMD EPYC).", "Our DFT code, DD-RSH-CAM single point (6 atoms, 243 k-points): 24 s on 16 vCPUs (AMD EPYC).", "Our DFT code, DD-RSH-CAM's screened stand-in single point with band energies (6 atoms, 243 k-points, bands at 4 k-points): 42 s on 16 vCPUs (AMD EPYC).", "Our DFT code, r²SCAN single point, 2 runs (6 atoms): 3 s (98 k-points) and 4 s (432 k-points) on 4 vCPUs (AMD EPYC).", "Our DFT code, r²SCAN single point with band energies, 4 runs (6 atoms): from 3 s (98 k-points, bands at 14 k-points) to 6 s (243 k-points, bands at 4 k-points) on 4 vCPUs (AMD EPYC), summing to 19 s.", "Our DFT code, HSE06 single point with band energies (6 atoms, 243 k-points, bands at 4 k-points): 52 s on 16 vCPUs (AMD EPYC).", "Our DFT code, r²SCAN DFPT Γ-point phonons, permittivity and Born charges with their ground state (6 atoms, 243 k-points, further k-points of its own for the field's response): 17 s on 16 vCPUs (AMD EPYC).", "pydefect, finite-size charge corrections, 20 runs: 2 to 3 s each on 4 vCPUs, summing to 45 s.", "Its runs, timed or not, include those on the perfect crystal, and the semilocal search for the defect's structures."]}}